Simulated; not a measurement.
{"property": "XPS core-level shifts at a defect", "host": "zircon, ZrSiO₄", "formula": "ZrSiO4", "space_group": "I4_1/amd", "defect": "Y on a site of Zr next to an interstitial H", "symbol": "Y_Zr–H_i(0)", "charge": 0, "series": ["Core-level shifts of Y in zircon, ZrSiO₄", "Core-level shifts of the host's atoms around a guest on a site of Zr next to an interstitial H in zircon, ZrSiO₄"], "method": "Every value is calculated by DFT, and not measured, in the plane-wave PAW program VASP 6.6.1. The cell has 180 sites, on a lattice from r²SCAN in our DFT code, with one mean-value k-point, a cutoff of 410 eV and the PAW files H, O, Si_GW, Y_sv and Zr_sv. The start is the lowest state of this charge in an earlier search of many sites, shapes and spins, in r²SCAN and HSE06. Its relaxation is in the meta-GGA r²SCAN, as a closed shell. That state's bonds, charges and core levels are used to choose at most three atoms, within 5.5 Å of the defect. On that structure, r²SCAN, the screened hybrid HSE06 and the GGA PBEsol give each one's binding energy as the difference of two total energies (ΔSCF), without and with a whole core hole. Its electron leaves the cell, the valence electrons relax, and the atoms and the other core electrons are held. The hole has no spin, and there is no spin–orbit coupling. Such an energy holds a constant of the PAW file, so only its shift is given, from a reference in the same supercell. Our own code aligns each cell with the perfect one by its far atoms' core levels, and takes out the potential of a charged defect's images, as Kumagai and Oba's point charges (Phys. Rev. B 89, 195205) in the crystal's calculated static permittivity. Bader charges are from critic2, with the smooth valence density summed in the whole density's basins, so they can differ from all-electron ones. The warm-ups start from neutral atoms' density, which in a charged cell draws a harmless warning from VASP's mixer (BRMIX).", "definitions": "A positive shift is to a higher binding energy. It's that between two peaks of one sample, with one Fermi level, in the limit of few defects. A defect that moves the Fermi level also moves all the peaks together, which isn't counted. A charged defect's own potential is counted, with no screening by free carriers or by a nearby defect of the other sign. The initial-state part is from the Kohn–Sham core level in the ground state, and the screening part is the rest, which is negative where the electrons screen the hole better than at the reference. The final state is the one that an SCF with a closed shell reached, and there are no satellites, widths or intensities. Few atoms lie beside a dilute defect, so a shift doesn't show that its peak could be seen. A small v is a vacancy.", "lab_check": "This method missed its lab check, whose mark was a mean miss of 25%. On 36 shifts of a host's atom with one or two known bonds changed, r²SCAN's mean miss was 0.63 eV, or 56% of the measured shifts' mean size (59% in HSE06 and 52% in PBEsol). Of the 34 that were measured at 0.3 eV or more, it gave 33 the right sign and 1 almost no shift, but it gave the smaller shift of Si–H in silicon the wrong sign. All are lines of O, C, Si, Ge or As, so no metal's line was checked, and none was measured at a lone defect in a bulk crystal. They are of the same bond at a surface, at an interface or in a film, where its strain, screening and charge differ. Our shift was too large in 13 of the 14 where our defect was charged (mostly O–H), and too small in 15 of the 22 where it was neutral. On 6 shifts between two forms of a guest, mostly in heavily doped or implanted samples, r²SCAN's mean miss was 2.55 eV (89%), with every sign right. Most of that miss is from two shifts in SiO₂ between forms of opposite charge, which it made about 2.5 times too large.", "known_error": "In our tests in r²SCAN, a cell about twice as large moved 35 shifts at 16 charged defects by a mean 0.02 eV (1.5% of their mean size) and at most 0.08, and 12 shifts at 6 neutral ones by a mean 0.04 eV (6%) and at most 0.15, at a deep defect in silicon. A cutoff of 600 eV with harder PAW files for the light elements moved 20 shifts by a mean 0.01 eV (0.7%). Like atoms' core levels in the perfect cells differ by up to 0.04 eV, and mostly by under 0.01, so a shift of under 0.1 eV means little. Searching 61 defects again, with three times the random moves, found a lower state at 7 of their 183 stable charges (4%).", "notes": ["H has no core level."], "lines": [{"line": "Y 3d", "atom": "Y1", "which": "the defect's own Y", "neighbours_in_r²SCAN": "8 O at 2.20 to 2.52 Å", "Bader_charge_in_r²SCAN_e": 2.3, "against": "the line of Y_Zr(-1) in the same crystal", "shift_eV": {"r²SCAN": 0.48, "HSE06": 0.5, "PBEsol": 0.46}, "agreement_between_methods": "The three methods agree on the sign. They span 0.04 eV, or 8% of their mean size.", "parts_in_r²SCAN_eV": {"initial_state": 0.47, "screening": 0.01}, "alignment_and_images_included_in_r²SCAN_eV": 0.27, "reference_sites_in_r²SCAN": [{"neighbours": "8 O at 2.23 to 2.38 Å", "Bader_charge_e": 2.3}]}, {"line": "O 1s", "atom": "O3", "which": "an O that is bonded to H, and is on or near a site of its own, 1.0 Å from the nearest part of the defect", "neighbours_in_r²SCAN": "1 H at 0.99 Å, 1 Si at 1.70 Å, 1 Zr at 2.33 Å and 1 Y at 2.52 Å", "Bader_charge_in_r²SCAN_e": -1.5, "against": "the line of O in the perfect crystal", "shift_eV": {"r²SCAN": 2.43, "HSE06": 2.45, "PBEsol": 2.25}, "agreement_between_methods": "The three methods agree on the sign. They span 0.20 eV, or 8% of their mean size.", "parts_in_r²SCAN_eV": {"initial_state": 1.81, "screening": 0.62}, "alignment_and_images_included_in_r²SCAN_eV": -0.03, "reference_sites_in_r²SCAN": [{"neighbours": "1 Si at 1.62 Å and 2 Zr at 2.13 to 2.28 Å", "Bader_charge_e": -1.48}]}, {"line": "O 1s", "atom": "O6", "which": "of the O at and around the defect, the one with the largest negative initial-state shift, which is on or near a site of its own, 2.2 Å from the nearest part of the defect", "neighbours_in_r²SCAN": "1 Si at 1.61 Å, 1 Y at 2.20 Å and 1 Zr at 2.20 Å", "Bader_charge_in_r²SCAN_e": -1.5, "against": "the line of O in the perfect crystal", "shift_eV": {"r²SCAN": -0.33, "HSE06": -0.35, "PBEsol": -0.32}, "agreement_between_methods": "The three methods agree on the sign. They span 0.03 eV, or 9% of their mean size.", "parts_in_r²SCAN_eV": {"initial_state": -0.46, "screening": 0.13}, "alignment_and_images_included_in_r²SCAN_eV": -0.03, "reference_sites_in_r²SCAN": [{"neighbours": "1 Si at 1.62 Å and 2 Zr at 2.13 to 2.28 Å", "Bader_charge_e": -1.48}]}], "structure_in_r²SCAN": {"shape": "One Y lies on an 8-fold site of Zr, with 8 O at 2.20 to 2.52 Å. One H lies between the sites, with 1 O at 0.99 Å. Those two atoms are 2.93 Å apart.", "largest_force_eV_per_Å": 0.03, "triplet_above_the_closed_shell_at_this_structure_and_k_point_eV": 5.33, "nearest_and_most_shifted_atoms": {"columns": "atom, x, y and z (Å from the defect's middle), Bader charge (e), and initial-state shift (eV; O 1s, Si 2p and Y 3d) from its own site in the perfect crystal, or for one of the defect's own atoms from its reference", "rows": ["Y1 0.651 -0.692 1.113 +2.30 +0.47", "H2 -0.651 0.692 -1.112 +0.69 –", "O3 0.333 0.571 -1.046 -1.50 +1.81", "O4 -2.525 0.562 -1.495 -1.50 +0.30", "Si5 0.635 -0.789 -2.022 +3.18 +0.41", "O6 0.652 -2.868 1.466 -1.50 -0.46", "O7 2.816 -0.614 0.631 -1.51 -0.41", "O8 -1.529 -0.686 0.660 -1.51 -0.38", "O9 0.666 1.549 1.399 -1.50 -0.33", "O10 1.914 -0.655 3.077 -1.50 -0.31", "O11 -0.608 -0.654 3.082 -1.50 -0.32", "O12 -0.574 2.715 -2.356 -1.49 +0.04", "O13 0.692 -1.932 -0.923 -1.51 -0.07", "O14 -1.428 2.671 -0.023 -1.49 +0.10", "O15 -0.581 -0.772 -3.075 -1.49 +0.16", "Si16 -2.710 -0.675 -0.431 +3.18 -0.08"]}, "references": {"Y_Zr(-1)": "One Y lies on an 8-fold site of Zr, with 8 O at 2.23 to 2.38 Å."}, "primitive_cell_Å": ["3.3114 3.3114 2.9940", "-3.3114 -3.3114 2.9940", "3.3114 -3.3114 -2.9940"], "supercell_matrix": [[-3, -2, -2], [2, 0, -1], [0, -1, 2]], "nearest_image_Å": 13.8}, "run_times": ["r²SCAN relaxation in VASP, with core levels and a triplet's single point, 2 runs (180 to 181 atoms): 1,241 to 2,139 s each on 16 vCPUs (AMD EPYC, Intel Xeon).", "r²SCAN relaxation of the perfect cell in VASP, with core levels (180 atoms): 726 s on 16 vCPUs (AMD EPYC).", "r²SCAN single point in VASP, and its Bader charges in critic2, 3 runs (180 to 181 atoms): 317 to 739 s each on 16 vCPUs (AMD EPYC, Intel Xeon).", "r²SCAN single points without a core hole and with each, in VASP, from a semilocal warm-up, 3 runs (180 to 181 atoms): 813 to 2,237 s each on 16 vCPUs (AMD EPYC, Intel Xeon).", "HSE06 single point without a core hole, in VASP, from a semilocal warm-up, 3 runs (180 to 181 atoms): 1,585 to 2,620 s each on 16 vCPUs (AMD EPYC, Intel Xeon).", "HSE06 single point with a core hole, in VASP, from a semilocal warm-up, 5 runs (180 to 181 atoms): 1,510 to 2,508 s each on 16 vCPUs (AMD EPYC).", "PBEsol single points without a core hole and with each, in VASP, from a semilocal warm-up, 3 runs (180 to 181 atoms): 422 to 1,184 s each on 16 vCPUs (AMD EPYC, Intel Xeon).", "PBEsol single point without a core hole, in VASP, from a semilocal warm-up (180 atoms): 254 s on 16 vCPUs (AMD EPYC)."]}